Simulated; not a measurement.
{"formula": "Hf2ZrMn", "space_group": "P4/mmm", "property": "relaxed structure and formation energy", "method": {"name": "r²SCAN", "program": "dft", "known_error": "On magnetic metals in our tests, it missed measured formation enthalpies by 0.08 eV per atom and volumes by 2% on average. Its competing phases and elements may have used any of our builds. Put on one zero, their energies agreed within 0.13 meV per atom in nine of ten, but about one magnetic run in fifty ended in another state."}, "notes": ["A learned potential took the relaxation's first steps, and DFT finished it. No distortion of lower symmetry was looked for, except any that an order of spins or orbitals brings, so the crystal may be unstable against one.", "The values with spin–orbit coupling rest on a further run, with no atom moved and the spins started along c. All the others leave it out.", "The hull is built from a list of measured and predicted phases of these elements, in the same method. Most of those were relaxed by a learned potential and then loosely by DFT, which in a few left the potential's cell as it was.", "In our tests the cohesive energies of 22 transition metals missed by 0.4 eV per atom on average, and a compound carries its elements' errors in proportion.", "The states at the Fermi level are averaged over about 0.1 eV.", "The formation energy is relative to hcp Hf, ω-Zr (lower in r²SCAN than its usual form) and antiferromagnetic δ-Mn (lower in r²SCAN than its usual form).", "Our list of phases has no other structure of this formula, so none was compared.", "r²SCAN can give a metal moments that are too large, or that the real one lacks, and can choose the wrong order."], "structure": {"cell": {"a": 3.154, "c": 8.271}, "sites": [["Hf", "2g", 0, 0, 0.2745], ["Zr", "1c", 0.5, 0.5, 0], ["Mn", "1d", 0.5, 0.5, 0.5]], "relaxed_in": "r²SCAN", "before_relaxation": {"source": "a calculated one from the Alexandria database", "space_group": "P4/mmm", "cell": {"a": 3.209, "c": 7.458}, "sites": [["Hf", "2g", 0, 0, 0.2959], ["Zr", "1c", 0.5, 0.5, 0], ["Mn", "1d", 0.5, 0.5, 0.5]]}}, "values": {"formation_energy_eV_per_atom": 0.019, "energy_above_hull_meV_per_atom": 102, "cohesive_energy_eV_per_atom": 5.39, "band_gap_eV": 0.0, "states_at_fermi_level_per_eV_per_atom": 0.97, "unenhanced_sommerfeld_coefficient_mJ_per_K2_per_mol_of_atoms": 2.28, "density_g_per_cm3": 10.16, "volume_Å3_per_atom": 20.57, "magnetic_order": "antiferromagnetic", "kind_of_order_is_decided_in_this_method": true, "net_moment_μB_per_formula_unit": 0.0, "formation_energy_with_spin_orbit_eV_per_atom": 0.013, "band_gap_with_spin_orbit_eV": 0.0, "states_at_fermi_level_with_spin_orbit_per_eV_per_atom": 0.97, "dimensions_of_bonding": 3, "is_polar": false, "nearest_neighbours_Å": {"Hf–Mn": 2.91, "Zr–Zr": 3.15}, "neighbours": {"Hf": "4 Mn at 2.91 Å, 5 Hf (4 at 3.15 and 1 at 3.73 Å) and 4 Zr at 3.18 Å", "Zr": "4 Zr at 3.15 Å and 8 Hf at 3.18 Å [cuboctahedron]", "Mn": "8 Hf at 2.91 Å and 4 Mn at 3.15 Å [cuboctahedron]"}, "lowest_mixture_of_other_formulas": [{"formula": "HfMn2", "space_group": "P6_3/mmc", "share_of_atoms": 0.375, "formation_energy_eV_per_atom": -0.192, "structure_is_from": "the Materials Project"}, {"formula": "HfZr2", "space_group": "P6/mmm", "share_of_atoms": 0.375, "formation_energy_eV_per_atom": -0.03, "structure_is_from": "OQMD"}, {"formula": "Hf", "share_of_atoms": 0.25}], "energy_above_that_mixture_meV_per_atom": 102}, "run_times": {"relaxation_and_ground_state": ["The learned potential PET-OMat, first guess at the structure, which DFT may not use (4 atoms): 10 s on 4 vCPUs (AMD EPYC).", "r²SCAN single point, 28 runs: from 5 s (4 atoms, 384 k-points, light settings) to 75 s (8 atoms, 256 k-points, spin-polarised, light settings) on 4 vCPUs (Intel Xeon), summing to 13 min.", "r²SCAN single point (16 atoms, 96 k-points, spin-polarised, light settings): 14 s on 16 vCPUs (AMD EPYC).", "r²SCAN relaxation, 2 runs (4 atoms): 14 s (486 k-points, 5 steps) and 88 s (432 k-points, spin-polarised, 11 steps) on 4 vCPUs (Intel Xeon).", "r²SCAN relaxation, 3 runs: from 13 s (4 atoms, 2,700 k-points, 4 steps) to 24 s (4 atoms, 2,560 k-points, spin-polarised, 6 steps) on 16 vCPUs, summing to 53 s.", "r²SCAN single point with band energies (8 atoms, 512 k-points, bands at 162 k-points, spin-polarised): 27 s on 16 vCPUs (Intel Xeon).", "r²SCAN single point with density of states (8 atoms, 162 k-points, 1,296-point k-mesh for the density of states, spin-polarised): 22 s on 16 vCPUs (AMD EPYC).", "r²SCAN+SOC single point with density of states (8 atoms, 162 k-points, 1,296-point k-mesh for the density of states): 29 s on 16 vCPUs (AMD EPYC).", "Together these used 97 vCPU-minutes."]}}